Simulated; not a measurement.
{"material": "amorphous Hf₇₁Al₁₆Ta₈Zr₅ oxide", "nominal_atomic_percent": {"Al": 5.41, "Hf": 23.99, "O": 66.22, "Ta": 2.7, "Zr": 1.69}, "how_its_cells_were_made": "The learned potential PET-MAD-S 1.6 cooled 6 melts of about 100 atoms (starting temperature 3900 to 4400 K) at 86 to 97 K/ps, with its pressure corrected to DFT's, to 45% of their starting temperature, and then to 300 K in a few ps. VASP, in r²SCAN+rVV10 without spin, then relaxed each glass's atoms and volume at 0 K. Springs kept the hot anions from pairing. So fast a quench leaves more disorder than a real glass has, and the composition may really crystallise or unmix.", "cells": 6, "density": {"method": "The volume that VASP's r²SCAN+rVV10 gave after the learned potential's quench.", "known_error": "It was 4% from the measured density (root mean square) in 45 oxide glasses and dense films.", "g_per_cm3": 8.43}, "thermal_conductivity": {"method": "Calculated by the harmonic theory of Allen and Feldman, in r²SCAN+rVV10 without spin, by our plane-wave PAW DFT code. That relaxed each cell's atoms again at its volume, to 0.003 eV/Å, and found its force constants by perturbation theory, at 500 eV and Γ. They were interpolated to 4×4×4 wavevectors, with the long-ranged forces of the Born charges. A mode's diffusivity sums its couplings to the others by the heat flux, and we gave that sum's delta function a Gaussian's standard deviation of 1.2 meV, which is four spacings of the lower half of the modes. The modes have Bose–Einstein statistics, and the structure is frozen at every temperature. Anharmonicity, the long free paths of sound waves, any electrons' heat and a film's interfaces are left out.", "known_error": "It usually reads low, and it failed its check on films. For about 55 bulk oxide glasses at room temperature, it gave a median 0.8 of the measured value, and 0.65 to 1.1 for eight in ten. About a quarter of those were measured as diffusivities, which we multiplied by our own heat capacities. For 19 oxide and nitride films the median was 0.8 too, but that range was 0.5 to 1.6, and it predicted the changes between one laboratory's films no better than assuming none. In–Zn and In–Ga–Zn oxides read 0.45 to 0.75, and no oxide of Hf or Zr could be checked. Other temperatures are nearly unchecked, and the cold values can be much lower still, as Si₃N₄'s was at 100 K.", "numerical_tests": "In tests on three to fourteen oxide cells each, other k-points, a higher cutoff or HSE06 moved the value at 300 K by under 2%. Twice the atoms moved Al₂O₃'s by 2%, and SiO₂'s by −1 ± 8%. VASP's force constants, with our own sum, agreed within 3% in two cells.", "at_300_k_w_per_m_k": 0.839, "its_standard_error_over_the_cells": 0.02, "by_cell_at_300_k_w_per_m_k": {"1": 0.874, "2": 0.871, "3": 0.884, "4": 0.803, "5": 0.811, "6": 0.793}, "thermal_diffusivity_at_300_k_mm2_per_s": 0.331, "by_temperature_w_per_m_k": {"100 K": 0.394, "150 K": 0.552, "200 K": 0.677, "250 K": 0.771, "300 K": 0.839, "400 K": 0.927, "500 K": 0.976, "600 K": 1.01}}, "minimum_thermal_conductivity": {"method": "Cahill and Pohl's formula, for comparison, with the speeds of sound from Voigt's averages of VASP's r²SCAN+rVV10 elastic constants. For those a learned potential proposed how the ions follow a strain.", "known_error": "For about 75 oxides and nitrides, the value at 300 K was a median 1.0 times the measured one, and 0.7 to 1.6 for eight in ten. Such cells' Young's moduli average about a fifth under the measured ones, so the speeds are probably a tenth low.", "longitudinal_and_transverse_speeds_km_per_s": [4.84, 2.59], "at_300_k_w_per_m_k": 0.95, "at_high_temperature_w_per_m_k": 1.1}, "thermodynamics": {"method": "Our harmonic sums over the same r²SCAN+rVV10 modes of our DFT code, at constant volume.", "known_error": "They weren't checked against measurements. They leave out anharmonicity, expansion, the glass transition and the configurational entropy.", "heat_capacity_j_per_g_k": {"100 K": 0.122, "150 K": 0.184, "200 K": 0.234, "250 K": 0.272, "300 K": 0.3, "400 K": 0.338, "500 K": 0.359, "600 K": 0.372}, "vibrational_entropy_at_300_k_j_per_k_and_mole_of_atoms": 19.2, "zero_point_energy_mev_per_atom": 71.3}, "vibrations": {"method": "Our sums over the same harmonic r²SCAN+rVV10 modes and Allen–Feldman diffusivities of our DFT code, with the cells pooled. A participation ratio is 1 where all atoms share a mode's energy equally.", "known_error": "They weren't checked against measurements. In four cells of various glasses, VASP's wavenumbers agreed within about 5 cm⁻¹ (root mean square). So small a cell describes the lowest band poorly, and overstates a localised mode's participation ratio.", "columns": ["per cent of the modes", "their mean diffusivity in mm²/s", "per cent of the conductivity at 300 K", "their mean participation ratio at Γ", "per cent of the infrared intensity at Γ, by the Born charges of every cell"], "by_wavenumber_per_cm": {"0 to 50": [1.7, 0.81, 5.5, 0.18, 0.1], "50 to 100": [7.4, 0.469, 14.1, 0.22, 0.7], "100 to 150": [9.5, 0.376, 14.2, 0.25, 1.3], "150 to 200": [8.3, 0.326, 10.5, 0.31, 3.2], "200 to 250": [7.6, 0.267, 7.5, 0.35, 5.6], "250 to 300": [7.0, 0.282, 7.0, 0.36, 10.1], "300 to 350": [6.7, 0.291, 6.5, 0.36, 12.3], "350 to 400": [6.7, 0.298, 6.3, 0.37, 10.0], "400 to 450": [7.0, 0.302, 6.2, 0.36, 12.3], "450 to 500": [7.0, 0.298, 5.6, 0.33, 10.1], "500 to 550": [6.4, 0.295, 4.7, 0.33, 9.5], "550 to 600": [5.5, 0.284, 3.5, 0.3, 6.9], "600 to 650": [4.5, 0.311, 2.8, 0.28, 5.4], "650 to 700": [3.7, 0.306, 2.1, 0.28, 3.3], "700 to 750": [3.5, 0.29, 1.7, 0.25, 3.1], "750 to 800": [3.3, 0.243, 1.2, 0.21, 2.5], "800 to 850": [2.5, 0.166, 0.5, 0.12, 1.8], "850 to 900": [1.0, 0.096, 0.1, 0.07, 0.8], "900 to 950": [0.6, 0.057, 0.0, 0.03, 0.7], "950 to 1000": [0.1, 0.046, 0.0, 0.02, 0.2]}}, "dielectric_response": {"method": "Perturbation theory in r²SCAN+rVV10 by our DFT code, on a shifted 2×2×2 mesh, with the ions' part from the harmonic modes at Γ. One soft mode can dominate that part in a cell, so these are medians over every cell.", "known_error": "These weren't themselves checked against measurements. In 356 oxide cells both constants were a median 2% above those of a method in VASP, whose static constant erred by about 25% against measured oxides. That one was 1.6 to 1.8 times too high for five of nine films with much La or Zr, and only 0.4 to 0.6 of the four highest measured constants, those of Nb₂O₅, SrTa₂O₆, LaLuO₃ and a bismuth borate.", "electronic_dielectric_constant": 4.25, "static_dielectric_constant": 18.8, "mean_born_charges_e": {"Al": 3.05, "Hf": 4.97, "O": -2.41, "Ta": 5.71, "Zr": 5.07}}, "run_times": ["r²SCAN+rVV10 relaxation, perturbation theory with a field and Allen–Feldman sums in our DFT code, 6 runs (98 to 101 atoms): 673 to 871 s each on 16 vCPUs (AMD EPYC)."]}